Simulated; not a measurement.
{"formula": "RbTl2UI6", "space_group": "R3", "property": "band gap", "method": {"name": "HSE06, without phonons or spin–orbit coupling", "program": "dft", "known_error": "We have no test on such magnets, and in our tests on four magnetic dioxides of actinides HSE06 missed the measured gap by 0.3 eV on average."}, "notes": ["The least direct gap is taken within one spin.", "Spin–orbit coupling, which is left out, may narrow this gap.", "In our tests on 202 insulators with thallium, it took 0.15 eV off the gap in the median, and up to 1.0.", "Coordinates of k are in the reciprocal axes of the conventional cell.", "The remaining notes are on the crystal's structure and ground state.", "The ground state's moments on uranium are the spins alone, without the orbital moments that spin–orbit coupling brings. The real moments on uranium, and their order, may be quite different, or they may vanish.", "r²SCAN+U can choose the wrong magnetic order, or give one to a crystal that really has none."], "caution": "The crystal's structure or ground state is in some doubt; see the notes after the results.", "values": {"band_gap_eV": 2.98, "gap_type": "indirect", "valence_top_at": "Γ", "conduction_bottom_at": "zone-boundary point k = (0.5, 0, 0.5)", "least_direct_gap_eV": 3.05, "least_direct_gap_at": "zone-boundary point k = (0.5, 0, 0.5)", "band_gap_with_spin_orbit_eV": null, "sizes_of_the_largest_moments_within_atomic_spheres_μB": {"U": 2.86}}, "structure": {"cell": {"a": 8.762, "c": 22.82}, "sites": [["Rb", "3a", 0, 0, 0], ["Tl", "3a", 0, 0, 0.1956], ["Tl", "3a", 0, 0, 0.7095], ["U", "3a", 0, 0, 0.5118], ["I", "9b", 0.0478, 0.3497, 0.1036], ["I", "9b", 0.0586, 0.6812, 0.2655]], "relaxed_in": "r²SCAN+U (U = 1 eV on uranium)", "starting_structure": "a calculated one from the Alexandria database"}, "ground_state": {"method": "r²SCAN+U", "program": "dft", "energy_above_hull_meV_per_atom": 32, "band_gap_eV": 2.41, "band_gap_with_spin_orbit_eV": 1.94, "magnetic_order": "ferromagnetic", "kind_of_order_is_decided_in_this_method": false}, "notes_on_the_results": {"notes": ["Both edges belong to the majority spin.", "HSE06 with spin–orbit coupling isn't set up here for magnets. The change that the coupling makes in r²SCAN+U would leave a gap of 2.51 eV, but what it does to this partly filled shell there needn't hold in HSE06.", "The remaining notes are on the crystal's structure and ground state.", "The magnetic order is undecided, since the lowest states are too close to rank with confidence. The spins lie 8.8 Å or more apart and hardly couple, so they would be paramagnetic at all but the lowest temperatures.", "The gap depends on the order: in r²SCAN+U and on the same k-points, another state, with opposed spins and no net moment, has a gap that is 0.08 eV wider."]}, "run_times": {"this_property": ["HSE06 single point with band energies (10 atoms, 16 k-points, bands at 2 k-points, spin-polarised): 14 min on 16 vCPUs (Intel Xeon).", "HSE06 single point with band energies (10 atoms, 16 k-points, bands at 2 k-points, spin-polarised): 3.8 min on 32 vCPUs (Intel Xeon).", "PBEsol+U single point, 4 runs (10 atoms, 9 k-points, spin-polarised): 26 s to 5.8 min each on 4 vCPUs (Intel Xeon), summing to 14 min.", "PBEsol+U search for the lowest filling of the orbitals (10 atoms, 9 k-points, spin-polarised, light settings): 12 min on 4 vCPUs (Intel Xeon).", "Together these used 7.6 vCPU-hours."]}}